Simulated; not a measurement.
{"formula": "CoIr2Pd", "space_group": "R-3m", "property": "altermagnetism and spin splitting", "method": {"name": "r²SCAN", "program": "dft", "known_error": "Its classing of a given order agreed with a second analysis for all 137 antiferromagnets in our tests, so it is as sure as the calculated order and structure."}, "notes": ["The values leave out spin–orbit coupling.", "The remaining notes are on the crystal's structure and ground state.", "r²SCAN puts the magnetic metals Cr, Fe and Co too low in energy beside many of their compounds, so one that has been made can seem unstable, most of all where that element is among its competing phases.", "r²SCAN can give a metal moments that are too large, or that the real one lacks, and can choose the wrong order."], "structure": {"cell": {"a": 2.693, "c": 26.155}, "sites": [["Co", "3a", 0, 0, 0], ["Ir", "6c", 0, 0, 0.2551], ["Pd", "3b", 0, 0, 0.5]], "relaxed_in": "r²SCAN", "starting_structure": "a calculated one from the Alexandria database"}, "values": {"is_altermagnet": false, "largest_spin_moment_within_a_sphere_μB": 2.12}, "ground_state": {"method": "r²SCAN", "program": "dft", "energy_above_hull_meV_per_atom": 71, "magnetic_order": "antiferromagnetic"}, "notes_on_the_results": {"notes": ["In the calculated order, spins are parallel out to 8.08 Å, and opposed in all of the Co–Co pairs at 8.86 Å and in all at 9.26 Å. The real crystal's pattern can be another.", "It isn't an altermagnet, since a translation takes one spin's atoms to the other's, which makes the two spins' bands the same at every k-point. None of the orders that were searched is one."]}}